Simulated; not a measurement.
{"formula": "Rb3Li2VF8", "space_group": "P-3m1", "property": "Bader charges", "method": {"name": "r²SCAN+U (U = 1 eV on V), with Bader's analysis of the density", "program": "our DFT code", "known_error": "In our tests on over 100 crystals, our DFT code's and VASP's mean charges of an element differed by 0.01 e in the median, and by about 0.3 e at most, in perchlorates, where our DFT code's match a calculation with all the electrons."}, "notes": ["Sites are numbered by element in the order of the structure's list, and are given only where an element's atoms differ by 0.05 e or more.", "A Bader charge is not an oxidation state: in a salt it's usually smaller, and in an alloy it also counts how the atoms share the space.", "Our own script averages the atoms' charges, and gives any maximum of the density on a bond between two like atoms of a non-metal or metalloid to those atoms.", "The remaining notes are on the crystal's structure and ground state.", "In our tests on five chlorides and bromides, the gap in r²SCAN with a U was up to 1.5 eV too narrow. We have tested no fluoride, whose gap may be several eV too narrow.", "r²SCAN+U can choose the wrong magnetic order, or give one to a crystal that really has none."], "caution": "The crystal's structure or ground state is in some doubt; see the notes after the results.", "values": {"mean_charges_e": {"Rb": 0.91, "Li": 0.91, "V": 2.12, "F": -0.83}, "charges_of_unlike_sites_e": {"F1": -0.89, "F2": -0.81}, "mean_basin_volumes_Å3": {"Rb": 25.6, "Li": 2.9, "V": 7.6, "F": 16.3}}, "structure": {"cell": {"a": 5.725, "c": 7.765}, "sites": [["Rb", "1a", 0, 0, 0], ["Rb", "2d", "1/3", "2/3", 0.2991], ["Li", "2d", "1/3", "2/3", 0.7441], ["V", "1b", 0, 0, 0.5], ["F", "2d", "1/3", "2/3", 0.9657], ["F", "6i", 0.1596, 0.8404, 0.6455]], "relaxed_in": "r²SCAN+U (U = 1 eV on V)", "starting_structure": "a calculated one from the Alexandria database"}, "ground_state": {"method": "r²SCAN+U", "program": "our DFT code", "energy_above_hull_meV_per_atom": 53, "magnetic_order": "ferromagnetic", "kind_of_order_is_decided_in_this_method": false}, "notes_on_the_results": {"notes": ["The remaining notes are on the crystal's structure and ground state.", "The magnetic order is undecided, since the lowest states are too close to rank with confidence.", "The gap depends on the order: in r²SCAN+U and on the same k-points, another state, with opposed spins and no net moment, has a gap that is 0.06 eV wider."]}, "run_times": {"this_property": ["Our DFT code, r²SCAN+U single point with Bader charges (14 atoms, 240 k-points, spin-polarised): 19 s on 16 vCPUs (Intel Xeon)."]}}